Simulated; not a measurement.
{"formula": "ZnO", "space_group": "P6_3mc", "property": "point defect", "of": {"defect": "Na on Zn's site"}, "method": {"name": "HSE06 supercell at one k-point, with the atoms relaxed from where r²SCAN left them after a search in PBEsol, and corrected for its size", "program": "VASP 6.6.1, with our DFT code for the band gap and the permittivities, and pydefect 0.10.1 for the correction", "known_error": "Only two deep acceptors' levels were checked, which were 0.06 and 0.13 eV deeper than measured; it binds localised holes less deeply than our study in r²SCAN, by up to 2 eV in the widest gaps; those tests had no relaxation in the hybrid. This method failed a later check on impurities of many sorts, though it would have passed without the cases in Ge. It missed 11 of 52 measured levels, and we allowed at most a fifth. With each missed one put at a band edge, it was off by 17% of the gap on average, and a guess of mid-gap by 24%. That leaves out 54 more, which it hadn't settled or hadn't been run for. Of the 33 in hosts other than Ge it missed 2, and was off by 9%, against that guess's 24%."}, "notes": ["Charges from +1 to −1 were calculated, in a supercell of 72 atoms whose images lie 9.7 Å apart. There, at one mean-value k-point, away from Γ, VASP relaxed ten defect structures with PBEsol, and then, with r²SCAN, the best at each charge that the defect held. A relaxation stops, often at its first step in the second functional, once it is predicted to gain under 4 meV more in the first or 8 meV in the second, and that gain is counted. One that runs out of steps may have up to 50 meV left. The size correction (after Kumagai and Oba) uses a static permittivity of 8.8 to 9.7 by axis.", "Only the nearest neighbours are listed, so longer bonds may be left out.", "The remaining notes are on the crystal's structure and ground state.", "The gap of an oxide of Zn, Cd, In or tetravalent Sn in r²SCAN is often half the real one."], "caution": "Some of these results are doubtful; see the notes after them.", "values": {"host_band_gap_eV": 2.53, "stable_charges": [0, -1], "further_charges_may_be_stable": true, "transition_levels": [{"charges": "0/-1", "above_valence_band_eV": null, "below_conduction_band_eV": null}]}, "structure": {"cell": {"a": 3.235, "c": 5.212}, "sites": [["Zn", "2b", "1/3", "2/3", 0], ["O", "2b", "1/3", "2/3", 0.3795]], "relaxed_in": "r²SCAN", "starting_structure": "a measured one from the Crystallography Open Database"}, "ground_state": {"method": "r²SCAN", "program": "our DFT code", "energy_above_hull_meV_per_atom": 0, "magnetic_order": "none"}, "notes_on_the_results": {"notes": ["VASP then relaxed the perfect cell and four of the defect's structures in HSE06, on the same lattice. The perfect cell's atoms hardly moved. The valence-band top is the perfect cell's highest level, moved by r²SCAN's step from its k-point to the true top, and the gap of 2.5 eV is HSE06's by our DFT code.", "A carrier is widely spread in the hybrid. In so small a cell its exchange with itself and the size correction then make its level too deep, so that isn't settled. In our tests such acceptors came out 0.15 to 0.35 eV deeper than measured.", "With r²SCAN, VASP also ran the states that are stable or nearly so in a larger supercell, of 140 atoms whose images lie 12.4 Å apart, but at a charge of 0, a carrier that was held in the first cell didn't stay localised there. So they all keep the first cell's energies, of which that state's is less sure than usual.", "As the Fermi level rises through the gap, the defect's charge goes from 0 to −1. (0/−1) isn't settled, and came out 0.40 eV above the valence-band top and 2.13 eV below the conduction-band bottom. No positive state was found to be stable in the gap (but no starting structure put a second hole into the first one's distortion).", "Counting from the valence-band top, the study from r²SCAN's energies, in the same gap, has (0/−1) at 0.68 eV. That study's energy at a charge of 0 isn't plain r²SCAN's, whose self-interaction tends to spread a carrier. The trapped hole's energy is taken from its orbital, as calculated in the same structure without that carrier. Not all of that study's levels are settled.", "At a charge of −1, it has 4 O at 2.14 to 2.17 Å, where Zn had 4 O at 1.97 Å. At a charge of 0, with one unpaired electron and 42% of the atoms' spin on three O, it has 4 O at 2.16 to 2.19 Å, where Zn had 4 O at 1.97 Å.", "At a charge of +1 it can rearrange, but the best such structure that was found misses being stable by 0.76 eV where it comes nearest: it has 4 O at 2.11 to 2.16 Å, where Zn had 4 O at 1.97 Å, and lies 0.5 Å off the site, and 2 O atoms have moved 0.9 Å off their sites.", "The defect's own relaxation in HSE06 gained 0.04 eV at +1, 0.02 eV at 0 and 0.00 eV at −1. At a charge of 0 a carrier has a wide orbital, which in so small a cell gains up to 0.15 eV too much by exchange with itself, so it may be bound that much less. With self-interaction taken out, the study in r²SCAN traps a hole 0.68 eV from the valence-band top, at a charge of 0. Methods can differ by half an eV or more on such a carrier, even on one structure.", "The following capture's numbers are only for information, and aren't settled, since its level isn't. At a charge of 0 the defect can capture an electron from the conduction-band bottom, which frees 2.13 eV. The atoms then move, by 0.8 amu^½ Å in mass-weighted distance, and give 0.28 eV to phonons, so the emission peaks at 1.85 eV. Of that relaxation, 0.20 eV is the correction for the cell's size, mostly for the ions' polarisation beyond it. The motion and its forces are only those within the cell. They relax too little within the cell for the phonons' energy to be told from noise, but by a classical estimate the band is 0.28 eV wide at half its height at 300 K. As it came, that energy is 54 meV, for a Huang–Rhys factor of 5.1, which is only for information. The two states' parabolas cross 3.1 eV up, which is the classical barrier to capture without light. Any error in HSE06's gap passes into these energies.", "HSE06 often makes so wide a gap too narrow, by a few tenths of an eV or, in the widest, by over 2 eV, so levels may lie further from one edge or both than is given, and one just inside the true gap may be missed."]}, "run_times": {"this_property": ["Our DFT code, r²SCAN single point (4 atoms, 245 k-points): 4 s on 4 vCPUs (Intel Xeon Platinum 8488C).", "Our DFT code, HSE06 single point with band energies (4 atoms, 405 k-points, bands at 1 k-point): 16 s on 16 vCPUs (AMD EPYC).", "Our DFT code, r²SCAN single point with band energies (4 atoms, 486 k-points, bands at 4 k-points): 6 s on 4 vCPUs (Intel Xeon Platinum 8488C).", "Our DFT code, r²SCAN DFPT Γ-point phonons, permittivity and Born charges with their ground state (4 atoms, 600 k-points, 600-point k-mesh for the density and further k-points of its own for the field's response): 44 s on 4 vCPUs (Intel Xeon).", "pydefect, finite-size charge corrections, 18 runs: 2 to 3 s each on 4 vCPUs, summing to 41 s.", "Its runs, timed or not, include those on the perfect crystal, and the semilocal search for the defect's structures."]}}